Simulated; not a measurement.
{"formula": "Li3NiCoMnO6", "space_group": "C2", "property": "the optical frequencies, with the atoms that move in each", "method": {"name": "lattice dynamics at Γ, starting from the crystal as relaxed in vdW-DF2", "program": "VASP 6.6.1", "run_in": "vdW-DF2", "as_run": ["VASP calculated the vibrations at Γ from displacements in vdW-DF2, for the relaxed crystal, in its magnetic order."], "in_general": "The harmonic frequencies at the zone centre of the primitive cell are calculated in the ground state's own method and magnetic order, for a metal or an insulator. They leave out the longitudinal shift, anharmonicity and the rest of the zone, so they can't show that a crystal is stable. Against 15 or more crystals' measurements, r²SCAN's and HSE06's highest frequency was typically 2 or 3% off, more if soft. Our DFT code gives the force constants, or VASP the forces on displaced atoms, from which our own scripts take them. The scripts impose the crystal's symmetry and the acoustic sum rule, and find the modes.", "caveats": ["The real crystal has Ni, Co and Mn mixed on one site. This is an ordered model of it."]}, "notes": ["VASP calculated the vibrations at Γ from displacements in vdW-DF2, for the relaxed crystal, in its magnetic order."], "values": {"lowest_optical_vibration_at_Γ_in_cm⁻¹": 147, "highest_vibration_at_Γ_without_the_longitudinal_shift_in_cm⁻¹": 551}, "structure": {"cell": {"a": 5.099, "b": 8.829, "c": 5.105, "beta": 109.56}, "sites": [["Li", "2a", 0, 0, 0], ["Li", "2a", 0, 0.3343, 0], ["Li", "2a", 0, 0.6732, 0], ["Ni", "2b", 0, 0.1675, 0.5], ["Co", "2b", 0, 0.8344, 0.5], ["Mn", "2b", 0, 0.5011, 0.5], ["O", "4c", 0.2233, 0.6657, 0.7275], ["O", "4c", 0.2463, 0.4924, 0.277], ["O", "4c", 0.2484, 0.3449, 0.7245]], "relaxed_in": "vdW-DF2", "starting_structure": "a calculated one from the Materials Project"}, "notes_on_the_results": {"notes": ["Optical vibrations at Γ in cm⁻¹, each with the element that has the largest share of its kinetic energy: 147 (77% Li), 168 (52% Ni), 171 (92% Li), 220 (39% Li), 249 (62% Ni), 262 (67% Ni), 274 (59% Li), 285 (38% Li), 296 (55% Li), 304 (76% Li), 305 (62% Li), 328 (54% O), 333 (43% O), 349 (77% O), 350 (63% O), 361 (61% O), 368 (69% Li), 379 (56% Li), 394 (80% O), 397 (78% O), 402 (84% O), 417 (91% O), 422 (86% O), 440 (77% O), 445 (68% O), 455 (97% O), 455 (99% O), 472 (98% O), 489 (79% O), 489 (82% O), 507 (37% O), 509 (98% O), 551 (100% O). In a polar crystal these are the transverse frequencies.", "Each element's frequency in cm⁻¹, if one of its atoms moved in every primitive cell, all in step, with the other atoms held, as a root mean square over sites and directions: Li 304, Ni 230, Co 320, Mn 312 and O 417. The root mean square of all the frequencies at Γ, with the three acoustic ones as zero, is 362 cm⁻¹."]}, "run_times": {"this_calculation": ["VASP, vdW-DF2 forces in one displaced cell for Γ phonons, 42 runs (12 atoms, 6×6×6 k-mesh, spin-polarised): 2.9 to 9.6 min each on 16 vCPUs, summing to 3.7 h."]}}